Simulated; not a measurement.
{"formula": "ZnInMoO4", "space_group": "Imma", "property": "relaxed structure and formation energy", "method": {"name": "r²SCAN+U (U = 2.7 eV on Mo)", "program": "our DFT code", "known_error": "On oxides and halides with a U in our tests, it missed measured formation enthalpies by 0.03 eV per atom and volumes by 1% on average. Its competing phases and elements may have used one too. Put on one zero, their energies agreed within 0.13 meV per atom in nine of ten, but about one magnetic run in fifty ended in another state."}, "notes": ["The hull is built from a list of measured and predicted phases of these elements, in the same method. Most of those were relaxed by a learned potential and then loosely by DFT, which in a few left the potential's cell as it was.", "The energies of the metals with a U, and of O₂, F₂ and Cl₂, each have a shift that is fitted to measured formation enthalpies.", "A label such as O1 counts that element's sites, in the structure's order.", "The formation energy is relative to hcp Zn, tetragonal In, Mo's fitted energy and O₂'s fitted energy.", "Our list of phases has no other structure of this formula, so none was compared.", "In r²SCAN+U, our DFT code puts Mo₂O₃, of which our lists have no measured sample, 0.2 eV per Mo below a mixture of Mo and MoO₂, with the metal at its fitted energy. VASP, whose U acts on other orbitals, puts it 0.1 eV above. So the energy of a reaction in which trivalent Mo changes its valence is unsure by a few tenths of an eV per Mo, which can bear on the energy above the hull.", "Its gap is called direct or indirect in the zone of the magnetic cell, which is twice as large as the crystal's primitive cell and folds its bands.", "The gap in r²SCAN+U may be too narrow, but a U on Mo or W can also open a gap in a crystal that is really a metal.", "r²SCAN+U can choose the wrong magnetic order, or give one to a crystal that really has none."], "caution": "Some of these results are doubtful; see the notes after them.", "structure": {"cell": {"a": 6.348, "b": 6.091, "c": 8.958}, "sites": [["Zn", "4e", 0, 0.25, 0.6232], ["In", "4c", 0.25, 0.25, 0.25], ["Mo", "4a", 0, 0, 0], ["O", "8h", 0, 0.0087, 0.2392], ["O", "8i", 0.2399, 0.25, 0.006]], "relaxed_in": "r²SCAN+U (U = 2.7 eV on Mo)", "before_relaxation": {"source": "a calculated one from the Alexandria database", "space_group": "Imma", "cell": {"a": 6.372, "b": 6.389, "c": 8.998}, "sites": [["Zn", "4e", 0, 0.25, 0.6257], ["In", "4c", 0.25, 0.25, 0.25], ["Mo", "4a", 0, 0, 0], ["O", "8h", 0, 0.0116, 0.2422], ["O", "8i", 0.2336, 0.25, 0.0039]]}}, "values": {"formation_energy_eV_per_atom": -1.851, "energy_above_hull_meV_per_atom": 26, "band_gap_eV": 1.56, "gap_is_direct": false, "least_direct_gap_eV": 1.73, "density_g_per_cm3": 6.52, "volume_Å3_per_atom": 12.37, "magnetic_order": "antiferromagnetic", "kind_of_order_is_decided_in_this_method": true, "net_moment_μB_per_formula_unit": 0.0, "dimensions_of_bonding": 3, "is_polar": false, "nearest_neighbours_Å": {"Zn–O": 2.0, "Mo–O": 2.14, "In–O": 2.17}, "neighbours": {"Zn": "4 O (2 at 2.00 and 2 at 2.02 Å) [ZnO₄ tetrahedron, angles 104 to 111°]", "In": "6 O (4 at 2.17 and 2 at 2.19 Å) [InO₆ octahedron, angles 86 to 94°]", "Mo": "6 O (2 at 2.14 and 4 at 2.15 Å) [MoO₆ octahedron]", "O1": "1 Zn at 2.00 Å, 1 Mo at 2.14 Å and 2 In at 2.17 Å", "O2": "1 Zn at 2.02 Å, 2 Mo at 2.15 Å and 1 In at 2.19 Å"}, "shortest_distances_of_other_pairs_Å": {"Mo–Mo": 3.05, "In–Mo": 3.14, "In–In": 3.17, "Zn–In": 3.62, "Zn–Mo": 3.69, "Zn–Zn": 3.76}, "lowest_mixture_of_other_formulas": [{"formula": "ZnMo2O4", "space_group": "Fd-3m", "share_of_atoms": 0.5, "formation_energy_eV_per_atom": -1.88, "structure_is_from": "the Materials Project"}, {"formula": "In2O3", "space_group": "Ia-3", "share_of_atoms": 0.357, "formation_energy_eV_per_atom": -1.94, "structure_is_from": "the Materials Project"}, {"formula": "ZnO", "space_group": "P6_3mc", "share_of_atoms": 0.143, "formation_energy_eV_per_atom": -1.71, "structure_is_from": "the Materials Project"}], "energy_above_that_mixture_meV_per_atom": 26}, "notes_on_the_results": {"notes": ["DFT reaches this structure both by itself and after a learned potential has taken the relaxation's first steps. No distortion of lower symmetry was looked for, except any that an order of spins or orbitals brings, so the crystal may be unstable against one.", "Through its 4 O, Zn shares corners with 6 In and 6 Mo. Through its 6 O, In shares edges with 2 In and 4 Mo, and corners with 6 Zn. Through its 6 O, Mo shares edges with 4 In and 2 Mo, and corners with 6 Zn.", "Occupations of the d shells' natural orbitals, out of 1 for each spin, with U = 2.7 eV on Mo: Mo, majority 0.99, 0.98, 0.96, 0.30 × 2 and minority 0.26, 0.25, 0.13, 0.10 × 2.", "A U works against bonds between atoms of Mo or W, and favours moments in their place. In our tests the U stretched the Mo–Mo pairs of four halides 0.6 to 0.7 Å beyond their measured lengths, which r²SCAN alone missed by 0.2 to 0.3. It stretched two other crystals' by 0.2, and left several as they were. In this crystal, atoms of Mo or W have moments, and their polyhedra share edges or faces. Not all such neighbours really bond. But if these do, their moments, their couplings and the gap may be false, and a form with shorter bonds may be more stable. An oxide may also seem much more stable than it is: of 36 with such moments, the U lowered the energy above the hull in 28, and by over 100 meV per atom in 11."]}, "run_times": {"relaxation_and_ground_state": ["The learned potential PET-MAD, first guess at the structure, which DFT may not use (14 atoms): 12 s on 4 vCPUs (AMD EPYC).", "Our DFT code, r²SCAN+U single point, 6 runs (14 atoms): from 10 s (5×5×5 k-mesh, light settings) to 23 s (72 k-points, spin-polarised) on 4 vCPUs, summing to 95 s.", "Our DFT code, r²SCAN+U single point, 12 runs (spin-polarised): from 9 s (28 atoms, 64 k-points, light settings) to 28 s (56 atoms, 32 k-points, light settings) on 16 vCPUs (AMD EPYC), summing to 3.2 min.", "Our DFT code, r²SCAN+U search for the lowest filling of the orbitals (14 atoms, 16 k-points, spin-polarised, light settings): 34 s on 4 vCPUs (Intel Xeon).", "Our DFT code, r²SCAN+U relaxation, 5 runs (spin-polarised): from 9 s (14 atoms, 48 k-points, 5 steps) to 30 s (28 atoms, 30 k-points, 7 steps) on 16 vCPUs (AMD EPYC), summing to 99 s.", "Our DFT code, r²SCAN+U single point with band energies, 2 runs (28 atoms, 108 k-points, spin-polarised): 21 s (bands at 17 k-points) and 39 s (bands at 77 k-points) on 16 vCPUs (AMD EPYC).", "Together these used 1.7 vCPU-hours."]}}